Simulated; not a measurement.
{"formula": "AlP", "crystal": "AlP", "space_group": "F-43m", "property": "how much a point defect lowers the lattice thermal conductivity", "of": {"defect": "O on P's site", "site": "4c (0.25, 0.25, 0.25)", "charge": -1, "unpaired_electrons": 0, "guest's_distance_from_that_site_in_r²SCAN_Å": 0.84, "masses_amu": {"O": 16.0, "P": 31.0}, "1e20_per_cm3_as_percent_of_the_atoms": 0.2}, "series": ["Defects on P's site in AlP, at a charge of −1, as scatterers of heat", "O on P's site in AlP, at each charge, as a scatterer of heat", "O on P's site in different crystals, at a charge of −1, as a scatterer of heat"], "method": {"programs": "VASP 6.6.1 for the forces, phono3py 4.13 for three-phonon scattering and the Boltzmann equation, FourPhonon 1.3 for four-phonon scattering, and our own scripts for the sum over the three lowest branches, isotope scattering (by Tamura's formula), relaxations, force constants and T-matrix", "steps": ["The defect's spin and starting structure were taken from a separate search of ours in VASP, among several structures.", "It was relaxed in r²SCAN in supercells of 64 and 216 sites, and from r²SCAN's structure in HSE06 and in PBEsol in 64, each at that method's own lattice constants, in a uniform background charge. Since one k-point can distort a defect in the small supercell, r²SCAN relaxed it there with 4 symmetric ones, and the force that one alone then leaves was taken out of the other two methods' relaxations. Its distances and stretching constants are given for the large supercell in r²SCAN, and for the small one in the other two.", "In each of those, force constants were calculated for the guest and its first neighbours, and for any far-moved or spin-bearing atoms and their neighbours, by moves of ±0.02 Å, with symmetry used for equivalent atoms. In r²SCAN's small supercell that was done for the nearest 20 atoms, out to about the second neighbours, and every method takes the outer ones' part from there. HSE06 and PBEsol take the change from the small supercell to the large one from r²SCAN. Further out, to about 11 Å, the change in the force constants comes from the defect's strain and the pure crystal's third-order constants.", "Each phonon's rate of scattering is the T-matrix's, which holds to all orders for one defect in an endless crystal (after Mingo and others, 2010). It's averaged over the defect's orientations, multiplied by the concentration, and added to the phonon's other rates. A rate that is given for a frequency is a weighted mean over the phonons within about 12% of it, each scaled to it as the fourth power (or within about 20% and as the square, for the pure crystal's). So near a sharp resonance it can be far from the rate at that very frequency. Mass and bonds interfere, so their separate parts don't add up to the whole. A resonance here is a frequency at which one scattering channel's phase shift rises through an odd multiple of π/2, where that channel scatters as strongly as it can. It may be sharp or very broad, and is counted only if the shift goes on by at least 0.1π before it falls back. The shifts are found with the crystal's spectrum smoothed over about 0.2% of its highest frequency, so a resonance that needs a sharper feature of that spectrum, such as a flat band's edge, isn't counted. In 200 tests on coarser grids of frequencies and wavevectors, 96% gave the same result within 3%. In the others the lowest resonance moved by up to 60%, or was found on only one grid.", "The pure crystal was relaxed in each method, at 0 K and with no thermal expansion. HSE06's was relaxed in r²SCAN with the hybrid's change in the forces and stress added, as found in a supercell of 64 atoms.", "Its harmonic force constants come from moving each atom by ±0.02 Å, in r²SCAN in a supercell of 216 atoms. HSE06's and PBEsol's are those, plus the method's own difference from r²SCAN in 64 atoms. Each supercell has one k-point, away from Γ, and a cutoff of 420 eV. The dipoles' long-range part has VASP's Born charges in PBEsol, and the electronic permittivity in r²SCAN from our DFT code. It's multiplied by 1.00 in HSE06 and 0.90 in PBEsol, as fitted to their distant force constants.", "Its third- and fourth-order constants were fitted to the forces in small, randomly shaken supercells, in r²SCAN and in PBEsol. HSE06 has no fit of its own. It takes r²SCAN's, with the third order multiplied by 1.00, the ratio of the two methods' cubic forces in one shaken supercell.", "The conductivity is the lattice's alone, with three-phonon, four-phonon and natural isotope scattering, and is a mean over directions unless one is named. Relaxation times were summed over a mesh of 29,791 wavevectors, except in the three lowest branches, which our own script summed over 6,000 distinct ones that crowd towards Γ. There the three- and four-phonon rates are interpolated, with the three-phonon ones near Γ calculated on meshes two and four times as fine. For longer waves than were calculated, both are taken to fall as the square of the frequency. What the full solution of the Boltzmann equation adds to the relaxation times' result was taken from a mesh of 9,261 wavevectors, and the tunnelling between branches was added."], "known_error": "This method missed our pass mark against measurements at 300 K. For 11 impurities that give few free carriers, r²SCAN's added thermal resistivity is typically off by a factor of 1.6, either way, where the mark was 1.5. The worst three are off by 2.5 to 3, and the conductivity itself typically by 22%. Of 21 pairs of their samples that differ clearly, 15 are in the right order. A twelfth impurity gave no result. It's much worse for dopants that give free carriers. For five in Si, 3C-SiC and GaN, the measured added resistivity is typically four times r²SCAN's, and can be far more, probably because the carriers' own scattering is left out. So these values aren't those of a crystal with that many free carriers. The change in the force constants is cut off beyond the nearest atoms, in every method alike. Against r²SCAN's own forces for a frozen sound wave, on ten dopants, that put the bonds' part of the scattering off by about 10% in the middle of the acoustic band, and by a typical factor of 1.5 (2.7 at worst) at the lowest frequencies tested, either way. Against published calculations of 12 defects, r²SCAN's added resistivity is within 40% for nine. For three shallow dopants it's about two to four times smaller than theirs, which we haven't explained."}, "results": {"r²SCAN": {"mean_conductivity_at_300_K_without_free_carriers_W_per_m_K": {"pure": 107, "1e17 per cm³": 107, "1e18 per cm³": 106, "1e19 per cm³": 93.1, "1e20 per cm³": 51.0, "1e21 per cm³": 19.0}, "defects_per_cm3_that_lower_it_by": {"a tenth": 7.1e+18, "half": 8.7e+19}, "with_1e20_defects_per_cm3": {"fall_at_300_K_percent": 53, "added_thermal_resistivity_at_300_K_m_K_per_kW": 10, "conductivity_at_300_K_with_part_of_the_scattering_W_per_m_K": {"the change of mass alone": 96.3, "the change of the bonds alone": 48.4}, "other_conductivities_W_per_m_K": {"at 200 K": {"pure": 195, "with_defects": 72.7}, "at 400 K": {"pure": 73.8, "with_defects": 40.5}, "at 600 K": {"pure": 44.3, "with_defects": 29.1}, "with boundaries that limit free paths to 20 nm, at 300 K": {"pure": 14.5, "with_defects": 10.0}, "with boundaries that limit free paths to 100 nm, at 300 K": {"pure": 37.5, "with_defects": 19.1}, "with boundaries that limit free paths to 1000 nm, at 300 K": {"pure": 76.3, "with_defects": 32.8}}, "below_which_half_of_the_heat_is_carried_by_relaxation_times_at_300_K": {"frequency_THz": {"pure": 3.4}, "free_path_nm": {"pure": 190}}, "mean_scattering_rates_of_phonons_at_300_K_per_ns": {"1 THz": {"by_the_defects": 0.23, "by_their_mass_alone": 0.01, "by_their_bonds_alone": 0.23, "in_the_pure_crystal": 2.7}, "1.5 THz": {"by_the_defects": 1.3, "by_their_mass_alone": 0.053, "by_their_bonds_alone": 1.4, "in_the_pure_crystal": 5.5}, "2 THz": {"by_the_defects": 5.0, "by_their_mass_alone": 0.18, "by_their_bonds_alone": 5.6, "in_the_pure_crystal": 6.9}, "3 THz": {"by_the_defects": 49, "by_their_mass_alone": 1.2, "by_their_bonds_alone": 67, "in_the_pure_crystal": 25}, "4 THz": {"by_the_defects": 95, "by_their_mass_alone": 5.7, "by_their_bonds_alone": 100, "in_the_pure_crystal": 40}, "6 THz": {"by_the_defects": 130, "by_their_mass_alone": 15, "by_their_bonds_alone": 150, "in_the_pure_crystal": 56}}}, "lowest_resonance": {"frequency_THz": 6.5}, "the_guest's_neighbours": [{"to": "2 Al", "distance_Å": 1.83, "stretching_constant_eV_per_Å2": 8.7}, {"to": "1 Al", "stretching_constant_eV_per_Å2": 1.7}, {"to": "1 Al", "distance_Å": 3.06, "stretching_constant_eV_per_Å2": 0.6}], "P's_neighbours_in_the_pure_crystal": [{"to": "4 Al", "distance_Å": 2.37, "stretching_constant_eV_per_Å2": 6.3}], "principal_stiffnesses_against_moving_that_atom_alone_eV_per_Å2": {"O": [4.5, 9.0, 18.5], "P in the pure crystal": [12.5, 12.5, 12.5]}}, "HSE06": {"mean_conductivity_at_300_K_without_free_carriers_W_per_m_K": {"pure": 107, "1e17 per cm³": 107, "1e18 per cm³": 105, "1e19 per cm³": 92.2, "1e20 per cm³": 49.9, "1e21 per cm³": 18.6}, "defects_per_cm3_that_lower_it_by": {"a tenth": 6.8e+18, "half": 8.4e+19}, "with_1e20_defects_per_cm3": {"fall_at_300_K_percent": 53, "added_thermal_resistivity_at_300_K_m_K_per_kW": 11, "conductivity_at_300_K_with_part_of_the_scattering_W_per_m_K": {"the change of mass alone": 96.3, "the change of the bonds alone": 47.4}, "other_conductivities_W_per_m_K": {"at 200 K": {"pure": 194, "with_defects": 71.0}, "at 400 K": {"pure": 73.2, "with_defects": 39.7}, "at 600 K": {"pure": 44.3, "with_defects": 28.7}, "with boundaries that limit free paths to 20 nm, at 300 K": {"pure": 14.3, "with_defects": 9.81}, "with boundaries that limit free paths to 100 nm, at 300 K": {"pure": 36.7, "with_defects": 18.5}, "with boundaries that limit free paths to 1000 nm, at 300 K": {"pure": 75.0, "with_defects": 31.7}}, "below_which_half_of_the_heat_is_carried_by_relaxation_times_at_300_K": {"frequency_THz": {"pure": 3.2}, "free_path_nm": {"pure": 220}}, "mean_scattering_rates_of_phonons_at_300_K_per_ns": {"1 THz": {"by_the_defects": 0.25, "by_their_mass_alone": 0.01, "by_their_bonds_alone": 0.25, "in_the_pure_crystal": 2.7}, "1.5 THz": {"by_the_defects": 1.4, "by_their_mass_alone": 0.054, "by_their_bonds_alone": 1.5, "in_the_pure_crystal": 5.5}, "2 THz": {"by_the_defects": 5.6, "by_their_mass_alone": 0.18, "by_their_bonds_alone": 6.3, "in_the_pure_crystal": 6.8}, "3 THz": {"by_the_defects": 60, "by_their_mass_alone": 1.2, "by_their_bonds_alone": 80, "in_the_pure_crystal": 24}, "4 THz": {"by_the_defects": 99, "by_their_mass_alone": 5.9, "by_their_bonds_alone": 110, "in_the_pure_crystal": 42}, "6 THz": {"by_the_defects": 130, "by_their_mass_alone": 15, "by_their_bonds_alone": 150, "in_the_pure_crystal": 55}}}, "lowest_resonance": {"frequency_THz": 6.4}, "the_guest's_neighbours": [{"to": "2 Al", "distance_Å": 1.84, "stretching_constant_eV_per_Å2": 8.1}, {"to": "1 Al"}, {"to": "1 Al", "distance_Å": 3.04, "stretching_constant_eV_per_Å2": 0.6}], "P's_neighbours_in_the_pure_crystal": [{"to": "4 Al", "distance_Å": 2.37, "stretching_constant_eV_per_Å2": 6.5}], "principal_stiffnesses_against_moving_that_atom_alone_eV_per_Å2": {"O": [4.4, 8.8, 18.5], "P in the pure crystal": [12.7, 12.7, 12.7]}}, "PBEsol": {"mean_conductivity_at_300_K_without_free_carriers_W_per_m_K": {"pure": 84.3, "1e17 per cm³": 84.2, "1e18 per cm³": 83.1, "1e19 per cm³": 74.4, "1e20 per cm³": 43.8, "1e21 per cm³": 17.6}, "defects_per_cm3_that_lower_it_by": {"a tenth": 8.3e+18, "half": 1.1e+20}, "with_1e20_defects_per_cm3": {"fall_at_300_K_percent": 48, "added_thermal_resistivity_at_300_K_m_K_per_kW": 11, "conductivity_at_300_K_with_part_of_the_scattering_W_per_m_K": {"the change of mass alone": 78.3, "the change of the bonds alone": 41.9}, "other_conductivities_W_per_m_K": {"at 200 K": {"pure": 153, "with_defects": 63.7}, "at 400 K": {"pure": 57.6, "with_defects": 34.2}, "at 600 K": {"pure": 34.6, "with_defects": 24.0}, "with boundaries that limit free paths to 20 nm, at 300 K": {"pure": 12.0, "with_defects": 8.57}, "with boundaries that limit free paths to 100 nm, at 300 K": {"pure": 28.6, "with_defects": 15.9}, "with boundaries that limit free paths to 1000 nm, at 300 K": {"pure": 57.2, "with_defects": 27.3}}, "below_which_half_of_the_heat_is_carried_by_relaxation_times_at_300_K": {"frequency_THz": {"pure": 2.6}, "free_path_nm": {"pure": 310}}, "mean_scattering_rates_of_phonons_at_300_K_per_ns": {"1 THz": {"by_the_defects": 0.27, "by_their_mass_alone": 0.013, "by_their_bonds_alone": 0.27, "in_the_pure_crystal": 3.0}, "1.5 THz": {"by_the_defects": 1.7, "by_their_mass_alone": 0.068, "in_the_pure_crystal": 6.0}, "2 THz": {"by_the_defects": 7.7, "by_their_mass_alone": 0.24, "by_their_bonds_alone": 9.2, "in_the_pure_crystal": 7.8}, "3 THz": {"by_the_defects": 74, "by_their_mass_alone": 2.1, "by_their_bonds_alone": 90, "in_the_pure_crystal": 37}, "4 THz": {"by_the_defects": 100, "by_their_mass_alone": 9.3, "by_their_bonds_alone": 110, "in_the_pure_crystal": 71}, "6 THz": {"by_the_defects": 140, "by_their_mass_alone": 20, "by_their_bonds_alone": 170, "in_the_pure_crystal": 87}}}, "lowest_resonance": {"frequency_THz": 5.9}, "the_guest's_neighbours": [{"to": "2 Al", "distance_Å": 1.84, "stretching_constant_eV_per_Å2": 7.8}, {"to": "1 Al"}, {"to": "1 Al", "distance_Å": 3.01, "stretching_constant_eV_per_Å2": 0.6}], "P's_neighbours_in_the_pure_crystal": [{"to": "4 Al", "distance_Å": 2.37, "stretching_constant_eV_per_Å2": 6.3}], "principal_stiffnesses_against_moving_that_atom_alone_eV_per_Å2": {"O": [3.5, 8.4, 17.4], "P in the pure crystal": [11.8, 11.8, 11.8]}}}, "structure": {"host": {"cell_in_Å": {"r²SCAN": {"a": 5.473}, "HSE06": {"a": 5.47}, "PBEsol": {"a": 5.471}}, "sites_in_r²SCAN": [["Al", "4a", 0.0, 0.0, 0.0], ["P", "4c", 0.25, 0.25, 0.25]], "starting_structure": "a measured one from the Crystallography Open Database"}, "the_guest's_place_in_r²SCAN_as_fractions_of_the_cell": [0.192, 0.12, 0.308], "nearby_atoms_in_r²SCAN_in_Å_from_the_guest_with_x_along_a_and_y_in_the_plane_of_a_and_b": [["O", 0.0, 0.0, 0.0], ["Al", -0.94, -0.71, -1.41], ["Al", 1.41, -0.71, 0.94], ["Al", -0.5, 1.85, 0.5], ["Al", 1.45, 2.27, -1.45], ["P", -2.46, -2.09, -0.28], ["P", 0.28, -2.09, 2.46], ["P", -2.25, 0.77, 2.25], ["P", 2.98, -2.0, -0.31], ["P", 0.31, -2.0, -2.98], ["P", -2.29, 0.67, -2.91], ["P", 2.91, 0.67, 2.29], ["Al", -1.08, -3.44, 1.08], ["Al", -1.09, -0.64, 3.74], ["Al", -3.74, -0.64, 1.09], ["P", -2.31, 3.37, -0.32], ["P", 0.32, 3.37, 2.31], ["Al", 1.69, -3.42, -1.69], ["P", 2.91, 0.82, -2.91]]}, "notes": {"on all the methods": ["These values are for this defect alone, spread at random, with no clusters or precipitates. The higher concentrations may be far more than the crystal can dissolve.", "A charged defect comes with free carriers or with other defects that balance its charge, and their own scattering is left out, as is any heat that carriers conduct. For a shallow dopant, the free carriers can scatter more than the dopant does.", "The charge's pull on the ions is included only within the supercell. In 16 tests in r²SCAN, carrying it on to 11 Å by Coulomb's law typically raised the added resistivity by about 10% (from −4 to +21%), so it's probably a little low here, unless other charges screen that pull. The rates at the lowest frequencies typically rose by half, and at most nearly threefold, while some others fell. In 56 more tests it moved the lowest resonance by over 10% in about a tenth, and at most by a factor of two.", "In r²SCAN the guest has moved 0.8 Å off the site of the P that it replaces, so it isn't a plain substitution.", "Spin–orbit coupling is left out.", "In r²SCAN, the added resistivity at 1e20 per cm³ changes by 0.14% without the finest mesh of wavevectors, by relaxation times, and by 0.13% if the second neighbours' own force constants come from the strain alone.", "The pure crystal's own force constants and scattering rates were calculated once beforehand, in 86 core-hours, which the runs below leave out.", "VASP prints its BRMIX warning once in a charged cell's first, rough run, since that starts from neutral atoms' density. That one is harmless."]}, "run_times": ["r²SCAN relaxation in VASP, 2 runs (64 to 216 atoms): 420 to 1,053 s each on 32 vCPUs (AMD EPYC, Intel Xeon).", "r²SCAN relaxation in VASP (64 atoms): 42 s on 16 vCPUs (Intel Xeon).", "r²SCAN force constants in VASP (64 atoms): 2,097 s on 16 vCPUs (AMD EPYC).", "the change in the force constants, and the supercell's stability, 4 runs: 1 to 2 s each on 4 vCPUs (AMD EPYC, Intel Xeon).", "r²SCAN force constants in VASP, 8 runs (216 atoms): 968 to 3,441 s each on 32 vCPUs (AMD EPYC, Intel Xeon).", "the T-matrix, and the Boltzmann equation in phono3py, 3 runs: 411 to 549 s each on 16 vCPUs (AMD EPYC, Intel Xeon).", "the scattering's phase shifts, for any resonances, 3 runs: 79 to 100 s each on 16 vCPUs (AMD EPYC).", "HSE06 relaxation in VASP (64 atoms): 417 s on 16 vCPUs (Intel Xeon).", "HSE06 force constants in VASP, 2 runs (64 atoms): 1,429 to 1,882 s each on 16 vCPUs (AMD EPYC).", "PBEsol relaxation in VASP (64 atoms): 102 s on 16 vCPUs (AMD EPYC).", "PBEsol force constants in VASP (64 atoms): 529 s on 16 vCPUs (AMD EPYC)."]}